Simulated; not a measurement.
{"formula": "Li2GeO3", "space_group": "Cmc2_1", "property": "the optical frequencies, with the atoms that move in each", "method": {"name": "lattice dynamics at Γ, starting from the crystal as relaxed in rVV10", "program": "VASP 6.6.1", "run_in": "rVV10", "as_run": ["VASP calculated the vibrations at Γ from displacements in rVV10, for the relaxed crystal."], "in_general": "The harmonic frequencies at the zone centre of the primitive cell are calculated in the ground state's own method and magnetic order, for a metal or an insulator. They leave out the longitudinal shift, anharmonicity and the rest of the zone, so they can't show that a crystal is stable. Against 15 or more crystals' measurements, r²SCAN's and HSE06's highest frequency was typically 2 or 3% off, more if soft. Our DFT code gives the force constants, or VASP the forces on displaced atoms, from which our own scripts take them. The scripts impose the crystal's symmetry and the acoustic sum rule, and find the modes."}, "notes": ["VASP calculated the vibrations at Γ from displacements in rVV10, for the relaxed crystal."], "values": {"lowest_optical_vibration_at_Γ_in_cm⁻¹": 146, "highest_vibration_at_Γ_without_the_longitudinal_shift_in_cm⁻¹": 752}, "structure": {"cell": {"a": 9.64, "b": 5.488, "c": 4.933}, "sites": [["Li", "8b", 0.1751, 0.1591, 0], ["Ge", "4a", 0, 0.319, 0.49], ["O", "4a", 0, 0.3604, 0.8644], ["O", "8b", 0.1554, 0.179, 0.3938]], "relaxed_in": "rVV10", "starting_structure": "a measured one from the Crystallography Open Database"}, "notes_on_the_results": {"notes": ["Optical vibrations at Γ in cm⁻¹, each with the element that has the largest share of its kinetic energy: 146 (63% Ge), 162 (54% Ge), 239 (73% Ge), 241 (89% O), 251 (42% O), 252 (87% O), 273 (55% O), 284 (64% O), 291 (78% O), 307 (65% O), 339 (66% Li), 360 (65% Li), 366 (51% Li), 369 (56% Li), 376 (58% O), 383 (53% O), 386 (61% O), 433 (68% Li), 451 (77% Li), 457 (83% Li), 459 (76% O), 485 (81% Li), 493 (92% Li), 495 (91% Li), 497 (75% Li), 499 (82% Li), 524 (80% O), 607 (94% O), 647 (89% O), 730 (96% O), 749 (91% O), 751 (79% O), 752 (79% O). In a polar crystal these are the transverse frequencies.", "Each element's frequency in cm⁻¹, if one of its atoms moved in every primitive cell, all in step, with the other atoms held, as a root mean square over sites and directions: Li 418, Ge 335 and O 478. The root mean square of all the frequencies at Γ, with the three acoustic ones as zero, is 437 cm⁻¹."]}, "run_times": {"this_calculation": ["VASP, rVV10 forces in one displaced cell for Γ phonons, 20 runs (12 atoms, 72 k-points): 77 s to 3.2 min each on 16 vCPUs, summing to 39 min."]}}